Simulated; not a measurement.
{"formula": "Cs2MgBe2Se4", "space_group": "C2/m", "property": "relaxed structure and formation energy", "method": {"name": "r²SCAN+rVV10", "program": "dft"}, "notes": ["A learned potential took the relaxation's first steps, and DFT finished it. No distortion of lower symmetry was looked for, except any that an order of spins or orbitals brings, so the crystal may be unstable against one.", "The hull is built from a list of measured and predicted phases of these elements, in the same method. Most of those were relaxed by a learned potential and then loosely by DFT, which in a few left the potential's cell as it was.", "A label such as Se1 counts that element's sites, in the structure's order.", "The formation energy is relative to bcc Cs, hcp Mg, hcp Be and trigonal Se.", "Our list of phases has no other structure of this formula, so none was compared.", "The gap in r²SCAN+rVV10 is typically 20 to 30% too narrow, by our tests."], "structure": {"cell": {"a": 15.058, "b": 3.869, "c": 8.142, "beta": 107.57}, "sites": [["Cs", "4i", 0.1314, 0, 0.5329], ["Mg", "2a", 0, 0, 0], ["Be", "4i", 0.3258, 0, 0.0256], ["Se", "4i", 0.2035, 0, 0.1428], ["Se", "4i", 0.4684, 0, 0.2038]], "relaxed_in": "r²SCAN+rVV10", "before_relaxation": {"source": "a calculated one from the Alexandria database", "space_group": "C2/m", "cell": {"a": 15.449, "b": 3.911, "c": 8.222, "beta": 107.81}, "sites": [["Cs", "4i", 0.1299, 0, 0.5337], ["Mg", "2a", 0, 0, 0], ["Be", "4i", 0.3248, 0, 0.0243], ["Se", "4i", 0.2054, 0, 0.1421], ["Se", "4i", 0.4665, 0, 0.2]]}}, "values": {"formation_energy_eV_per_atom": -1.236, "energy_above_hull_meV_per_atom": 38, "cohesive_energy_eV_per_atom": 3.68, "band_gap_eV": 2.93, "gap_is_direct": false, "least_direct_gap_eV": 2.94, "density_g_per_cm3": 4.58, "volume_Å3_per_atom": 25.13, "magnetic_order": "none", "dimensions_of_bonding": 3, "is_polar": false, "nearest_neighbours_Å": {"Be–Se": 2.2, "Mg–Se": 2.68, "Cs–Se": 3.54}, "neighbours": {"Cs": "7 Se (2 at 3.54, 4 at 3.60 and 1 at 3.65 Å)", "Mg": "6 Se (4 at 2.68 and 2 at 2.93 Å) [MgSe₆ octahedron, angles 83 to 97°]", "Be": "4 Se (1 at 2.20, 1 at 2.32 and 2 at 2.33 Å) [BeSe₄ tetrahedron, angles 102 to 118°]", "Se1": "3 Be (1 at 2.32 and 2 at 2.33 Å), 1 Mg at 2.93 Å and 3 Cs (2 at 3.60 and 1 at 3.65 Å)", "Se2": "1 Be at 2.20 Å, 2 Mg at 2.68 Å and 4 Cs (2 at 3.54 and 2 at 3.60 Å)"}, "shortest_distances_of_other_pairs_Å": {"Be–Be": 2.92, "Mg–Be": 3.32, "Cs–Cs": 3.83, "Mg–Mg": 3.87, "Cs–Be": 3.96}, "lowest_mixture_of_other_formulas": [{"formula": "Cs2Be3Se4", "space_group": "Ibam", "share_of_atoms": 0.667, "formation_energy_eV_per_atom": -1.144, "structure_is_by_analogy": true}, {"formula": "Cs2Mg3Se4", "space_group": "Ibam", "share_of_atoms": 0.333, "formation_energy_eV_per_atom": -1.533, "structure_is_by_analogy": true}], "energy_above_that_mixture_meV_per_atom": 38}, "notes_on_the_results": {"notes": ["Through its 6 Se, Mg shares edges with 2 Mg and 4 Be, and corners with 2 Be. Through its 4 Se, Be shares edges with 2 Mg and 2 Be, and corners with 1 Mg and 2 Be (Be–Se–Be 112°). That count leaves out Cs.", "No moments survive from a start with parallel spins.", "The band gap is indirect, from a point near k = (0.46, 0, −0.42) to the zone-boundary point k = (0, 0, 0.5). At their nearest, the two edges' k-points lie 0.23 Å⁻¹ apart. The least direct gap lies at the zone-boundary point k = (0, 0, 0.5). Here k is in the reciprocal axes of the conventional cell."], "on_the_method": {"known_error": "On compounds with a large volume per atom in our tests, it missed measured formation enthalpies by 0.06 eV per atom and volumes by 1.7% on average. Its competing phases and elements may have used any of our builds. Put on one zero, their energies agreed within 0.13 meV per atom in nine of ten, but about one magnetic run in fifty ended in another state."}}, "run_times": {"relaxation_and_ground_state": ["The learned potential PET-MAD, first guess at the structure, which DFT may not use (9 atoms): 19 s on 4 vCPUs (Intel Xeon).", "r²SCAN+rVV10 single point (9 atoms, 48 k-points, spin-polarised): 16 s on 4 vCPUs (Intel Xeon).", "r²SCAN+rVV10 single point (9 atoms, 200 k-points): 6 s on 16 vCPUs (Intel Xeon).", "r²SCAN+rVV10 relaxation (9 atoms, 48 k-points, 5 steps): 10 s on 16 vCPUs (Intel Xeon).", "r²SCAN+rVV10 single point with band energies (9 atoms, 48 k-points, bands at 100 k-points): 10 s on 16 vCPUs (Intel Xeon).", "r²SCAN+rVV10 single point with band energies (9 atoms, 48 k-points, bands at 33 k-points): 10 s on 4 vCPUs (Intel Xeon).", "Together these used 9.9 vCPU-minutes."]}}